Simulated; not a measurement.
{"formula": "Ca3Pt7Si4", "space_group": "C2/m", "property": "relaxed structure and formation energy", "method": {"name": "r²SCAN", "program": "our DFT code", "known_error": "On alloys and other crystals with few anions or none in our tests, it missed measured formation enthalpies by 0.05 eV per atom and volumes by 1.5% on average. Its competing phases and elements may have used any of our builds. Put on one zero, their energies agreed within 0.13 meV per atom in nine of ten, but about one magnetic run in fifty ended in another state."}, "notes": ["A learned potential took the relaxation's first steps, and DFT finished it. No distortion of lower symmetry was looked for, except any that an order of spins or orbitals brings, so the crystal may be unstable against one.", "The values with spin–orbit coupling rest on a further run, with no atom moved. All the others leave it out. In our tests on six compounds, our DFT code and VASP differed by 0.01 eV per atom on average in the coupling's effect on the formation energy.", "The hull is built from a list of measured and predicted phases of these elements, in the same method. Most of those were relaxed by a learned potential and then loosely by DFT, which in a few left the potential's cell as it was.", "In our tests the cohesive energies of 22 transition metals missed by 0.4 eV per atom on average, and a compound carries its elements' errors in proportion.", "The states at the Fermi level are averaged over about 0.1 eV.", "A label such as Ca1 counts that element's sites, in the structure's order.", "The formation energy is relative to fcc Ca, fcc Pt and diamond Si.", "Our list of phases has no other structure of this formula, so none was compared."], "values": {"formation_energy_eV_per_atom": -0.999, "energy_above_hull_meV_per_atom": 43, "cohesive_energy_eV_per_atom": 5.62, "band_gap_eV": 0.0, "states_at_fermi_level_per_eV_per_atom": 0.35, "unenhanced_sommerfeld_coefficient_mJ_per_K2_per_mol_of_atoms": 0.83, "density_g_per_cm3": 11.18, "volume_Å3_per_atom": 16.96, "magnetic_order": "none", "formation_energy_with_spin_orbit_eV_per_atom": -0.973, "band_gap_with_spin_orbit_eV": 0.0, "states_at_fermi_level_with_spin_orbit_per_eV_per_atom": 0.36, "dimensions_of_bonding": 3, "is_polar": false, "nearest_neighbours_Å": {"Pt–Si": 2.4, "Ca–Pt": 2.9, "Ca–Si": 2.96}, "neighbours": {"Ca1": "6 Si (2 at 2.96 and 4 at 3.11 Å) and 10 Pt (4 at 3.17, 2 at 3.21 and 4 at 3.44 Å)", "Ca2": "10 Pt at 2.90 to 3.43 Å and 4 Si (2 at 2.97 and 2 at 3.01 Å)", "Pt1": "2 Si at 2.54 Å (180° apart), 4 Ca at 2.90 Å and 6 Pt (4 at 3.02 and 2 at 3.13 Å)", "Pt2": "3 Si (2 at 2.40 and 1 at 2.53 Å), 5 Pt (2 at 2.86, 2 at 2.87 and 1 at 3.13 Å) and 4 Ca (1 at 2.99, 2 at 3.08 and 1 at 3.21 Å)", "Pt3": "4 Si (1 at 2.41, 1 at 2.44 and 2 at 2.64 Å), 3 Pt (1 at 2.81 and 2 at 3.05 Å) and 5 Ca (2 at 3.03, 1 at 3.43 and 2 at 3.44 Å)", "Pt4": "3 Si (1 at 2.45 and 2 at 2.49 Å), 5 Pt (1 at 2.81, 2 at 2.87 and 2 at 3.02 Å) and 4 Ca (1 at 3.07, 1 at 3.10 and 2 at 3.17 Å)", "Si1": "6 Pt at 2.44 to 2.64 Å and 3 Ca (1 at 2.96 and 2 at 2.97 Å)", "Si2": "5 Pt at 2.40 to 2.53 Å and 4 Ca (2 at 3.01 and 2 at 3.11 Å) [1 more Ca at 3.65 Å]"}, "lowest_mixture_of_other_formulas": [{"formula": "CaPt2Si", "space_group": "Cmcm", "share_of_atoms": 0.571, "formation_energy_eV_per_atom": -1.082, "structure_is_from": "our own calculations"}, {"formula": "CaPt3Si2", "space_group": "C2/m", "share_of_atoms": 0.429, "formation_energy_eV_per_atom": -0.988, "structure_is_by_analogy": true}], "energy_above_that_mixture_meV_per_atom": 43}, "structure": {"cell": {"a": 15.368, "b": 4.01, "c": 9.442, "beta": 125.31}, "sites": [["Ca", "2a", 0, 0, 0], ["Ca", "4i", 0.3327, 0, 0.3387], ["Pt", "2c", 0, 0, 0.5], ["Pt", "4i", 0.1689, 0, 0.4146], ["Pt", "4i", 0.3016, 0, 0.9481], ["Pt", "4i", 0.4953, 0, 0.735], ["Si", "4i", 0.1124, 0, 0.8299], ["Si", "4i", 0.3326, 0, 0.7257]], "relaxed_in": "r²SCAN", "before_relaxation": {"source": "a calculated one from the Alexandria database", "space_group": "C2/m", "cell": {"a": 15.454, "b": 4.036, "c": 9.498, "beta": 125.26}, "sites": [["Ca", "2a", 0, 0, 0], ["Ca", "4i", 0.3324, 0, 0.3382], ["Pt", "2c", 0, 0, 0.5], ["Pt", "4i", 0.1684, 0, 0.4149], ["Pt", "4i", 0.3016, 0, 0.9486], ["Pt", "4i", 0.4955, 0, 0.7348], ["Si", "4i", 0.112, 0, 0.8297], ["Si", "4i", 0.3323, 0, 0.7257]]}}, "notes_on_the_results": {"notes": ["The relaxed crystal is itself among the listed phases, one from Alexandria.", "No lower state came from starting with parallel spins."]}, "run_times": {"relaxation_and_ground_state": ["The learned potential PET-MAD, first guess at the structure, which DFT may not use (14 atoms): 11 s on 4 vCPUs (Intel Xeon).", "Our DFT code, r²SCAN single point, 2 runs (14 atoms): 15 s (135 k-points, light settings) and 17 s (40 k-points, spin-polarised) on 4 vCPUs (AMD EPYC).", "Our DFT code, r²SCAN single point, 3 runs (14 atoms): from 10 s (135 k-points, spin-polarised, light settings) to 16 s (384 k-points) on 16 vCPUs (AMD EPYC), summing to 36 s.", "Our DFT code, r²SCAN relaxation (14 atoms, 160 k-points, 6 steps): 19 s on 16 vCPUs (AMD EPYC).", "Our DFT code, r²SCAN single point with band energies (14 atoms, 225 k-points, bands at 264 k-points): 17 s on 16 vCPUs (AMD EPYC).", "Our DFT code, r²SCAN single point with density of states (14 atoms, 81 k-points, 648-point k-mesh for the density of states): 12 s on 16 vCPUs (AMD EPYC).", "Our DFT code, r²SCAN+SOC single point with density of states (14 atoms, 81 k-points, 648-point k-mesh for the density of states): 45 s on 16 vCPUs (AMD EPYC).", "Together these used 37 vCPU-minutes."]}}